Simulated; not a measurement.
{"formula": "Zn3BeS4", "space_group": "I-42m", "property": "point defect", "of": {"defect": "Li on Be's site"}, "method": {"name": "DD-RSH-CAM supercell at one k-point, with the atoms held where r²SCAN left them after a search in PBEsol, and corrected for its size", "program": "VASP 6.6.1, with our DFT code for the band gap and the permittivities, and pydefect 0.10.1 for the correction", "known_error": "Four deep acceptors' levels were 0.4 to 1.2 eV deeper than measured."}, "notes": ["Charges from +1 to −1 were calculated, in a supercell of 48 atoms whose images lie 9.8 Å apart. There, at one mean-value k-point, away from Γ, VASP relaxed seven defect structures with PBEsol, and then, with r²SCAN, the best at each charge that the defect held. A relaxation stops, often at its first step in the second functional, once it is predicted to gain under 4 meV more in the first or 8 meV in the second, and that gain is counted. One that runs out of steps may have up to 50 meV left. The size correction (after Kumagai and Oba) uses a static permittivity of 8.2 to 8.3 by axis.", "VASP then ran DD-RSH-CAM on four of the defect's structures and on the perfect cell, with the atoms held. Those are the states that were stable in r²SCAN or might become so, and the hybrid hasn't tested any other charge. The valence-band top is the perfect cell's highest level, moved by r²SCAN's step from its k-point to the true top, and the gap of 4.7 eV is DD-RSH-CAM's by our DFT code. DD-RSH-CAM's share of exact exchange falls from 100% at short range to 19% at long range, which is the inverse of the crystal's electronic permittivity, and is half way between at 0.4 Å.", "This Li has no valence electron left to give once the defect's charge is −1, so at +1 the further holes are on the host's atoms, some of which may have formed a new bond. Only the nearest neighbours are listed, so longer bonds may be left out.", "The remaining notes are on the crystal's structure and ground state.", "The gap in r²SCAN is typically 20 to 30% too narrow, by our tests."], "caution": "Some of these results are doubtful; see the notes after them.", "structure": {"cell": {"a": 5.262, "c": 10.485}, "sites": [["Zn", "2a", 0, 0, 0], ["Zn", "4d", 0, 0.5, 0.25], ["Be", "2b", 0, 0, 0.5], ["S", "8i", 0.2329, 0.2329, 0.382]], "relaxed_in": "r²SCAN", "starting_structure": "a calculated one from the Alexandria database"}, "values": {"host_band_gap_eV": 4.68, "stable_charges": [1, -1], "transition_levels": [{"charges": "+1/-1", "above_valence_band_eV": 0.69, "below_conduction_band_eV": 3.99}]}, "ground_state": {"method": "r²SCAN", "program": "our DFT code", "energy_above_hull_meV_per_atom": 12, "magnetic_order": "none"}, "notes_on_the_results": {"notes": ["As the Fermi level rises through the gap, the defect's charge goes from +1 to −1. (+1/−1) lies 0.69 eV above the valence-band top and 3.99 eV below the conduction-band bottom. It takes more than one electron at once (negative U), and there the charge 0 lies 0.27 eV higher.", "Counting from the valence-band top, the study from r²SCAN's energies, in HSE06's gap of 4.0 eV, has (+1/0) unsettled at 0.08 eV; (0/−1) at 0.41 eV. That puts (0/−1) 3.59 eV below HSE06's conduction-band bottom. That study's energy at a charge of 0 isn't plain r²SCAN's, whose self-interaction tends to spread a carrier. The trapped hole's energy is taken from its orbital, as calculated in the same structure without that carrier.", "At a charge of −1, it has 4 S at 2.31 Å, where Be had 4 S at 2.13 Å. At a charge of +1, it has 4 S at 2.20 to 2.33 Å, where Be had 4 S at 2.13 Å, and lies 0.5 Å off the site, and 2 S atoms have moved 0.8 Å off their sites.", "With self-interaction taken out, the study in r²SCAN traps a hole 0.41 eV from the valence-band top, at a charge of 0. Methods can differ by half an eV or more on such a carrier, even on one structure."]}, "run_times": {"this_property": ["Our DFT code, r²SCAN DFPT permittivity and Born charges with their ground state (8 atoms, 75 k-points, further k-points of its own for the field's response): 20 s on 4 vCPUs (Intel Xeon).", "Our DFT code, RPA@r²SCAN dielectric matrix at one q-point with its ground state (8 atoms, 9 k-points, 1,303 empty bands, 150 eV screening cutoff): 30 s on 16 vCPUs (AMD EPYC).", "Our DFT code, DD-RSH-CAM single point (8 atoms, 32 k-points): 13 s on 16 vCPUs (AMD EPYC).", "Our DFT code, DD-RSH-CAM's screened stand-in single point with band energies (8 atoms, 32 k-points, bands at 1 k-point): 21 s on 16 vCPUs (AMD EPYC).", "Our DFT code, r²SCAN single point (8 atoms, 75 k-points): 5 s on 4 vCPUs (AMD EPYC).", "Our DFT code, HSE06 single point with band energies (8 atoms, 32 k-points, bands at 1 k-point): 16 s on 16 vCPUs (AMD EPYC).", "Our DFT code, r²SCAN single point with band energies (8 atoms, 147 k-points, bands at 4 k-points): 6 s on 4 vCPUs (AMD EPYC).", "Our DFT code, r²SCAN DFPT Γ-point phonons, permittivity and Born charges with their ground state (8 atoms, 75 k-points, further k-points of its own for the field's response): 39 s on 4 vCPUs (AMD EPYC).", "pydefect, finite-size charge corrections, 12 runs: 1 to 3 s each on 4 vCPUs (AMD EPYC), summing to 22 s.", "Its runs, timed or not, include those on the perfect crystal, and the semilocal search for the defect's structures."]}}